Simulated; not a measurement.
{"material": "amorphous SiO₂/largely crystalline HfO₂ with an oxide layer of 50% C and 50% Ca", "family": "dipole layers between amorphous silica and largely crystalline hafnia", "design": {"dopant": "C", "codopant": "Ca", "share": 50}, "added_cations_1e14_per_cm2": {"C": 3.63, "Ca": 3.63}, "method": "Learned potentials made this structure. NEP89 quenched the two films, and PET-MAD relaxed them, and then, with every mass set to 25 u, melted the middle of the stack at 5000 K, held it at 3200 K for 4.5 ps, cooled it to 1400 K in 9 ps and then to 100 K, and relaxed it. r²SCAN at 500 eV (PAW, Γ point, dipole correction) then relaxed it for up to 12 steps, towards 0.12 eV/Å. Atoms tagged 0 stayed where the potentials put them, and those tagged 2 moved as one body. The undoped stacks' and crystalline oxides' values were calculated beforehand in the DFT code, with the same PAW files. A threshold shift is the vacuum step of a blank, which is the same stack with a layer of HfO₂, less this stack's. In trials with C alone, no chain of bonds joined the silica to the hafnia in 12 of 16 cells. The shift of such a cell is that of two separate faces with the oxide between them, and not of a bonded gate stack. About half of the carbon was free CO₂.", "check_against_measurements": "This method missed its check: for six elements, differences between mean shifts were 0.32 V off, where 0.25 was allowed and predicting no change gives 0.44. That supports a large change's direction, and not its size. The other quantities are unchecked. No measured shift was compared for C. No measured shift was compared for Ca.", "limits": "There is no silicon channel, gate metal or fixed charge, and the layer was put at the interface by hand. The potentials have no explicit long-range electrostatics. PET-MAD's energies favour large dipoles more than r²SCAN's do, so it probably exaggerates differences between layers. The slab's free faces can set its gap. The melt's height is fixed by an assumed volume for each oxide, which the added thickness mostly repeats.", "note": "This is one small glass. Its step scatters from glass to glass by 0.6 to 1.2 V, depending on the layer, so only the mean of many is a prediction. A state's shares are as the DFT code divides it among the atoms, and another division would give other shares.", "zero_of_the_shifts": "The blank only adds HfO₂ to HfO₂, which should shift nothing, yet its vacuum step lies 0.26 ± 0.05 V from that of the stack with no layer, for an unknown cause. So the zero of these shifts is unsure by about that much, and those from the blank were mostly more negative than the measured ones.", "threshold_shift_of_all_cells_V": {"mean": -0.777, "standard_error": 0.092, "cells": 124, "mean_from_the_stack_with_no_layer": -0.517}, "r2SCAN": {"vacuum_step_hafnia_less_silica_eV": -0.986, "slab_gap_eV": 4.231, "highest_filled_state_shares": {"Si": 0.03, "O": 0.94, "Hf": 0.01, "C": 0.0, "Ca": 0.02}, "lowest_empty_state_shares": {"Si": 0.0, "O": 0.41, "Hf": 0.59, "C": 0.0, "Ca": 0.0}, "threshold_shift_V": 0.365, "largest_force_left_eV_per_angstrom": 0.919, "dopants": {"C": {"effective_coordination_number": 2.46, "oxygen_bond_angstrom": 1.222, "share_of_its_oxygens_on_Si": 0.0, "share_of_its_oxygens_on_Hf": 0.5}, "Ca": {"effective_coordination_number": 4.47, "oxygen_bond_angstrom": 2.345, "share_of_its_oxygens_on_Si": 0.53, "share_of_its_oxygens_on_Hf": 0.41}}, "Si_O_Si_bridges": 44, "oxygens_on_one_Si": 8, "O_O_bonds": 0}, "structure_from_the_learned_potentials": {"cell_angstrom": [10.5, 10.5, 30.0], "elements": "Si O O Si Si O O O O Si O O O Si O Si O Si O O O O Si O Si Si Si Si O O Si O O O Si Si Si Si O O O O Si O O O Si O O O O O O O O Si O O O O O O O O O Si O Si O Si O Si O O O Hf O O Hf O Hf Hf Hf O O Hf Hf O Hf O O O Hf O Hf O O O O O Hf Hf O O Hf O Hf O O O O O O Hf Hf O O Hf O O O O O Hf O Hf O O O Hf O Hf O O O Hf Hf O O Hf O O O O O C O Ca Ca C C O O O C O Ca O O O Ca O O O", "tags": "01111010111010101101110001110011001101001000010100111111110111100010000121221121212121122221121111212221221111211112212212112222221221121211212111111111111111111111", "positions_angstrom": [[6.169, 8.598, 8.719], [1.206, 10.035, 11.57], [9.619, 3.191, 9.839], [10.171, 9.871, 11.062], [8.434, 5.186, 13.422], [3.147, 6.063, 6.96], [2.942, 5.339, 11.193], [7.966, 6.501, 6.217], [5.404, 8.244, 10.107], [8.115, 8.026, 12.392], [9.729, 4.481, 14.195], [3.481, 0.656, 8.38], [7.087, 4.75, 14.088], [1.668, 5.991, 7.65], [6.519, 8.545, 12.582], [1.436, 3.488, 6.351], [1.678, 9.062, 13.91], [3.218, 3.196, 13.718], [7.749, 8.847, 8.911], [4.098, 6.878, 16.019], [4.977, 1.281, 10.406], [1.623, 7.488, 11.669], [9.06, 3.06, 6.697], [9.16, 4.525, 7.341], [2.323, 1.757, 8.568], [9.913, 4.034, 11.182], [4.358, 5.103, 11.912], [1.686, 6.215, 10.695], [2.502, 4.258, 5.338], [5.231, 5.897, 5.56], [8.845, 7.886, 9.574], [8.594, 4.667, 11.866], [0.892, 1.212, 9.089], [1.892, 6.64, 9.13], [5.179, 8.073, 11.69], [0.184, 3.189, 13.842], [6.396, 6.218, 6.704], [2.106, 8.868, 12.412], [6.425, 4.864, 7.641], [9.197, 1.808, 7.73], [8.554, 6.866, 13.437], [5.918, 7.503, 7.56], [6.14, 3.351, 7.064], [2.119, 2.193, 7.015], [5.834, 2.175, 8.134], [2.929, 2.774, 9.706], [3.899, 4.96, 5.988], [3.818, 8.82, 12.226], [10.445, 3.09, 5.756], [4.702, 3.563, 6.315], [5.229, 4.863, 17.26], [3.335, 2.302, 12.343], [0.386, 5.278, 10.825], [0.061, 2.963, 12.232], [5.161, 6.48, 12.008], [4.048, 2.54, 10.884], [4.993, 3.868, 11.059], [9.383, 0.627, 10.357], [7.493, 2.953, 6.182], [4.146, 4.535, 13.434], [8.164, 7.331, 10.93], [10.176, 8.7, 9.94], [1.721, 3.73, 14.077], [9.209, 6.753, 8.548], [0.376, 6.528, 6.73], [5.028, 0.92, 8.798], [9.201, 9.301, 12.347], [9.854, 1.72, 9.213], [5.696, 10.062, 8.298], [9.309, 6.097, 7.1], [1.32, 4.409, 7.711], [3.855, 5.797, 17.135], [7.358, 10.185, 22.844], [6.584, 9.476, 16.889], [2.104, 2.45, 24.61], [5.608, 3.821, 23.134], [7.419, 8.698, 19.135], [0.316, 5.979, 19.033], [3.86, 6.404, 24.237], [2.493, 4.843, 17.163], [2.108, 3.82, 23.137], [5.804, 9.98, 19.059], [9.107, 9.071, 23.137], [5.452, 1.011, 20.434], [5.611, 5.259, 24.661], [7.346, 2.1, 20.487], [2.055, 4.842, 19.286], [7.356, 7.659, 22.653], [0.36, 6.406, 24.237], [0.355, 7.658, 22.653], [9.108, 7.701, 24.61], [5.603, 8.81, 20.937], [0.362, 7.399, 20.546], [5.61, 0.009, 24.66], [1.93, 9.995, 19.178], [2.076, 8.836, 20.96], [9.116, 6.249, 20.865], [9.158, 3.549, 20.959], [2.105, 7.699, 24.612], [2.025, 3.55, 20.994], [2.107, 9.07, 23.138], [7.36, 6.406, 24.236], [3.853, 7.658, 22.654], [7.432, 0.732, 18.968], [0.358, 1.157, 24.235], [0.358, 10.184, 22.847], [0.357, 2.149, 20.459], [5.519, 6.275, 20.639], [0.356, 8.716, 18.981], [0.077, 1.9, 14.798], [0.354, 2.408, 22.651], [2.497, 0.511, 17.345], [2.176, 6.31, 20.724], [9.123, 4.843, 19.396], [7.338, 7.352, 20.566], [9.108, 0.009, 24.66], [3.851, 2.408, 22.651], [5.733, 4.757, 19.255], [0.36, 4.935, 22.848], [2.109, 0.008, 24.661], [3.989, 10.183, 15.912], [5.605, 2.451, 24.606], [3.851, 3.624, 19.178], [3.86, 7.56, 20.476], [2.111, 5.258, 24.662], [3.858, 1.157, 24.235], [9.105, 2.451, 24.606], [3.858, 4.934, 22.847], [5.606, 7.7, 24.609], [9.108, 3.822, 23.135], [7.393, 3.492, 19.028], [7.359, 1.157, 24.233], [3.857, 10.184, 22.847], [9.113, 1.032, 20.781], [2.268, 1.052, 20.424], [5.607, 9.072, 23.136], [3.883, 2.278, 20.606], [7.353, 2.41, 22.65], [5.672, 3.52, 21.005], [9.099, 10.041, 19.286], [9.109, 5.259, 24.66], [9.167, 8.798, 20.988], [7.359, 4.936, 22.845], [0.394, 3.487, 18.916], [6.844, 1.749, 14.735], [7.779, 9.559, 16.386], [7.437, 5.959, 19.018], [5.67, 3.83, 15.342], [5.256, 8.524, 15.165], [3.765, 0.291, 16.959], [9.959, 6.797, 16.379], [0.268, 0.736, 18.929], [3.757, 6.286, 18.745], [0.119, 7.679, 16.028], [7.359, 1.674, 13.69], [8.833, 9.851, 17.086], [10.352, 9.978, 14.777], [3.832, 9.061, 19.023], [7.871, 1.573, 12.666], [7.932, 9.341, 15.136], [1.859, 2.703, 16.408], [4.666, 0.76, 17.761], [9.287, 5.919, 16.724], [3.75, 2.571, 15.079]]}, "structure_after_r2SCAN": {"cell_angstrom": [10.5, 10.5, 30.0], "elements": "Si O O Si Si O O O O Si O O O Si O Si O Si O O O O Si O Si Si Si Si O O Si O O O Si Si Si Si O O O O Si O O O Si O O O O O O O O Si O O O O O O O O O Si O Si O Si O Si O O O Hf O O Hf O Hf Hf Hf O O Hf Hf O Hf O O O Hf O Hf O O O O O Hf Hf O O Hf O Hf O O O O O O Hf Hf O O Hf O O O O O Hf O Hf O O O Hf O Hf O O O Hf Hf O O Hf O O O O O C O Ca Ca C C O O O C O Ca O O O Ca O O O", "tags": "01111010111010101101110001110011001101001000010100111111110111100010000121221121212121122221121111212221221111211112212212112222221221121211212111111111111111111111", "positions_angstrom": [[6.169, 8.598, 8.719], [1.202, 10.043, 11.557], [9.63, 3.19, 9.836], [10.179, 9.855, 11.024], [8.407, 5.152, 13.394], [3.147, 6.063, 6.96], [3.006, 5.421, 11.163], [7.966, 6.501, 6.217], [5.39, 8.264, 10.079], [8.104, 8.023, 12.357], [9.836, 4.677, 14.094], [3.481, 0.656, 8.38], [7.194, 4.466, 14.107], [1.668, 5.991, 7.65], [6.53, 8.633, 12.527], [1.436, 3.488, 6.351], [1.78, 9.126, 13.887], [3.315, 3.37, 13.696], [7.749, 8.847, 8.911], [4.58, 7.415, 15.699], [4.968, 1.294, 10.403], [1.588, 7.506, 11.671], [9.06, 3.06, 6.697], [9.16, 4.525, 7.341], [2.323, 1.757, 8.568], [9.913, 4.048, 11.171], [4.438, 5.155, 11.838], [1.701, 6.231, 10.699], [2.502, 4.258, 5.338], [5.231, 5.897, 5.56], [8.85, 7.889, 9.562], [8.581, 4.686, 11.823], [0.892, 1.212, 9.089], [1.892, 6.64, 9.13], [5.192, 8.092, 11.656], [0.297, 3.379, 13.809], [6.396, 6.218, 6.704], [2.131, 8.877, 12.384], [6.425, 4.864, 7.641], [9.197, 1.808, 7.73], [8.364, 6.84, 13.432], [5.918, 7.503, 7.56], [6.14, 3.351, 7.064], [2.119, 2.193, 7.015], [5.834, 2.175, 8.134], [2.927, 2.783, 9.698], [3.899, 4.96, 5.988], [3.819, 8.821, 12.138], [10.445, 3.09, 5.756], [4.702, 3.563, 6.315], [5.749, 5.327, 16.882], [3.406, 2.399, 12.355], [0.418, 5.271, 10.835], [0.054, 2.992, 12.243], [5.291, 6.503, 11.915], [4.065, 2.583, 10.867], [5.024, 3.907, 10.964], [9.388, 0.612, 10.336], [7.493, 2.953, 6.182], [4.271, 4.648, 13.363], [8.175, 7.316, 10.91], [10.191, 8.698, 9.894], [1.818, 3.964, 13.94], [9.209, 6.753, 8.548], [0.376, 6.528, 6.73], [5.028, 0.92, 8.798], [9.208, 9.272, 12.283], [9.854, 1.72, 9.213], [5.696, 10.062, 8.298], [9.309, 6.097, 7.1], [1.32, 4.409, 7.711], [4.392, 6.283, 16.763], [7.933, 10.738, 22.485], [7.036, 9.977, 16.642], [2.68, 3.002, 24.251], [6.184, 4.374, 22.775], [7.984, 9.277, 18.815], [0.868, 6.521, 18.69], [4.435, 6.957, 23.878], [3.012, 5.373, 16.86], [2.683, 4.372, 22.778], [6.36, 10.544, 18.709], [9.683, 9.624, 22.778], [6.003, 1.585, 20.047], [6.186, 5.812, 24.302], [7.906, 2.668, 20.12], [2.625, 5.398, 18.926], [7.932, 8.212, 22.294], [0.935, 6.959, 23.878], [0.93, 8.211, 22.294], [9.683, 8.254, 24.251], [6.169, 9.375, 20.583], [0.917, 7.943, 20.188], [6.185, 0.562, 24.301], [2.492, 10.529, 18.856], [2.645, 9.386, 20.61], [9.668, 6.799, 20.502], [9.73, 4.087, 20.584], [2.68, 8.252, 24.253], [2.592, 4.109, 20.642], [2.682, 9.623, 22.779], [7.935, 6.959, 23.877], [4.428, 8.211, 22.295], [7.994, 1.299, 18.597], [0.933, 1.71, 23.876], [0.933, 10.737, 22.488], [0.924, 2.697, 20.109], [6.084, 6.836, 20.311], [0.908, 9.274, 18.632], [0.249, 2.148, 14.837], [0.929, 2.96, 22.292], [3.068, 1.006, 17.088], [2.755, 6.881, 20.341], [9.658, 5.397, 19.032], [7.901, 7.906, 20.219], [9.683, 0.562, 24.301], [4.427, 2.96, 22.292], [6.266, 5.341, 18.895], [0.935, 5.488, 22.488], [2.684, 0.561, 24.302], [4.452, 10.604, 15.617], [6.181, 3.004, 24.247], [4.411, 4.157, 18.823], [4.439, 8.109, 20.117], [2.686, 5.811, 24.303], [4.434, 1.71, 23.876], [9.68, 3.004, 24.247], [4.434, 5.487, 22.488], [6.181, 8.253, 24.249], [9.684, 4.374, 22.776], [7.93, 4.049, 18.665], [7.934, 1.71, 23.874], [4.433, 10.736, 22.488], [9.684, 1.578, 20.407], [2.817, 1.608, 20.079], [6.183, 9.624, 22.777], [4.438, 2.839, 20.26], [7.929, 2.963, 22.291], [6.232, 4.086, 20.644], [9.656, 10.593, 18.939], [9.684, 5.812, 24.301], [9.743, 9.352, 20.633], [7.934, 5.489, 22.486], [1.002, 4.001, 18.541], [6.483, 1.535, 14.075], [8.21, 9.96, 16.108], [7.981, 6.533, 18.654], [5.918, 3.5, 15.556], [5.772, 8.993, 14.875], [4.295, 0.809, 16.607], [10.21, 6.51, 16.143], [0.835, 1.308, 18.52], [4.394, 6.797, 18.392], [0.066, 7.474, 15.616], [7.058, 1.677, 13.07], [9.303, 10.289, 16.724], [10.596, 10.305, 14.625], [4.405, 9.628, 18.674], [7.617, 1.771, 12.074], [8.291, 9.62, 14.877], [1.915, 2.995, 16.452], [5.256, 1.383, 17.284], [9.821, 5.534, 16.683], [3.791, 2.789, 15.09]]}, "run_times": ["melt and quench of 2 cells with the learned potential PET-MAD, 64 runs (164 atoms): 2,156 to 4,932 s each on 4 vCPUs (AMD EPYC, Intel Xeon).", "r²SCAN relaxation, 125 runs (164 atoms): 141 to 1,114 s each on 16 vCPUs (AMD EPYC, Intel Xeon).", "HSE06 single point, 4 runs (164 atoms): 451 to 696 s each on 16 vCPUs (AMD EPYC)."]}